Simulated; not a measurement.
{"formula": "Sc4HfP5", "space_group": "Immm", "property": "orbital make-up of the electronic states", "method": {"name": "r²SCAN, with Löwdin's projections of the states", "program": "our DFT code", "known_error": "In our tests on 61 crystals, our DFT code and VASP agreed within 0.05 eV on a centre and 1 point on a share nine times in ten, but another choice of orbitals often changes a share by 10 to 60% of itself, and typically moves a centre by 0.1 eV, or by 0.3 for an early metal's d and 0.7 for a metal's p."}, "notes": ["Our DFT code projects the states on free atoms' orbitals, made orthogonal by Löwdin's method, and our own script averages over energy, so counts and shares are approximate.", "A shell's centre is the mean energy of the middle 80% of its filled states, over all its element's atoms, and its marks are the means around their 10% and 90% points. Its count includes its share of the bonds, so a formally empty shell has one too.", "Energies are from the Fermi level, and states are counted down to −17 eV. A shell may have gaps between its marks, so its centre is a mean and needn't be a level. Weight in a distant band can pull a mark far out, and the centre too.", "Densities of states are of both spins, and are converged to about 5%, except beside narrow peaks and in dips. Those at the Fermi level are averaged over about 0.1 eV, so beside a steep edge they take in its tail.", "The rest of the states lies in shells that aren't named, such as most elements' outer s, or in no orbital, as between the atoms. Most metals' empty p shells aren't projected on, so their neighbours' counts and shares take in part of that weight.", "The d shell of Sc is wide enough to take in part of the neighbours' states, so its weight in the filled states and at the Fermi level can be too high.", "These states are calculated without spin–orbit coupling, which would split Hf 5d."], "values": {"filled_shells": {"Sc 3d": {"electrons_per_atom": 1.8, "centre_eV": null, "lower_mark_eV": null, "upper_mark_eV": -1.2}, "Hf 5d": {"electrons_per_atom": 3.0, "centre_eV": null, "lower_mark_eV": null, "upper_mark_eV": -1.3}, "P 3p": {"electrons_per_atom": 4.0, "centre_eV": -3.26, "lower_mark_eV": -4.9, "upper_mark_eV": -1.8}}, "states_at_the_fermi_level_per_eV_per_atom": 0.18, "mean_states_per_eV_per_atom_in_ranges_from_the_fermi_level": {"−1.5 to 0 eV": 0.14, "−0.3 to 0 eV": 0.17, "0 to 0.3 eV": 0.2, "0 to 1.5 eV": 0.41}, "shares_at_the_fermi_level_percent": {"Sc 3d": 48, "Hf 5d": 24, "P 3p": 21, "the rest": 6}, "states_at_the_fermi_level_per_eV_per_atom_of_its_element": {"Sc 3d": 0.22, "Hf 5d": 0.43, "P 3p": 0.076}}, "structure": {"cell": {"a": 3.74, "b": 5.288, "c": 18.73}, "sites": [["Sc", "4i", 0, 0, 0.2001], ["Sc", "4i", 0, 0, 0.3991], ["Hf", "2a", 0, 0, 0], ["P", "2d", 0.5, 0, 0.5], ["P", "4j", 0.5, 0, 0.0986], ["P", "4j", 0.5, 0, 0.3]], "relaxed_in": "r²SCAN", "starting_structure": "a calculated one from the Alexandria database"}, "ground_state": {"method": "r²SCAN", "program": "our DFT code", "energy_above_hull_meV_per_atom": 5, "magnetic_order": "none"}, "notes_on_the_results": {"notes": ["Part of Sc 3d lies far down, among the s bands, which pull its lower mark down to −8.1 eV, and can pull its centre too, which comes out at −3.08 eV, so neither is given as a value.", "Part of Hf 5d lies far down, among the s bands, which pull its lower mark down to −9.5 eV, and can pull its centre too, which comes out at −3.94 eV, so neither is given as a value.", "Within 1.5 eV of the Fermi level the density of states, per eV and atom and averaged over about 0.1 eV, is highest (0.71) at the upper end of that range. Within 1.5 eV of the Fermi level it is lowest (0.11) at −0.80 eV."]}, "run_times": {"this_property": ["Our DFT code, r²SCAN single point with density of states (10 atoms, 10×10×10 k-mesh, 18×18×18 k-mesh for the density of states): 58 s on 16 vCPUs (AMD EPYC)."]}}